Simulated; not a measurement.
{"formula": "Ni12AlB5", "space_group": "Immm", "property": "optical response and colour of a metal", "method": {"name": "r²SCAN", "program": "dft", "known_error": "In our tests on 21 metals, its reflectance near 633 nm missed the measured one by 4 percentage points in the median, but by 19 to 28 in copper, TiN and AuAl₂, and in an earlier test by 38 in VN."}, "notes": ["The spectrum is that of independent particles, without local fields or spin–orbit coupling. The free electrons' damping isn't calculated, but taken as 0.1 eV. The transitions between bands are smeared by 0.1 eV, and their lifetimes, which would smooth peaks and dips, are left out.", "A reflectance is a flat surface's at normal incidence, and the colour is that of its mirror reflection in daylight. They and ε are means over polarisations. The film is free-standing and has that mean ε, and the sunlight is AM1.5G. The sphere is far smaller than the wavelength, and a value for a range is a mean over photon energy.", "The lowest plasmon is taken as the first energy at which ε₁ rises through zero with an ε₂ under 2, or under 5 if that zero is sharp. The strongest peak of energy loss can lie far higher. Over 8 eV ε₁ often grazes zero, so the plasmon can be many eV wide, and another zero could have counted. Its energy hasn't been tested against measurement."], "structure": {"cell": {"a": 6.622, "b": 6.647, "c": 7.477}, "sites": [["Ni", "8l", 0, 0.186, 0.2741], ["Ni", "8m", 0.3118, 0, 0.1759], ["Ni", "8n", 0.2148, 0.3161, 0], ["Al", "2a", 0, 0, 0], ["B", "2c", 0.5, 0.5, 0], ["B", "4h", 0, 0.3496, 0.5], ["B", "4j", 0.5, 0, 0.3811]], "relaxed_in": "r²SCAN", "starting_structure": "a calculated one from the Alexandria database"}, "values": {"unscreened_plasma_energy_of_free_electrons_eV": 2.56, "least_unscreened_plasma_energy_over_polarisations_eV": 2.34, "polarisation_of_plasmon_and_onset": "along b", "lowest_plasmon_eV": 21.57, "interband_onset_eV": null, "reflectance_percent": {"450 nm": 56, "550 nm": 58, "633 nm": 60, "650 nm": 61}, "permittivity_at_633_nm": {"ε1": -5.5, "ε2": 21}, "interband_ε2": {"0.5 eV": 116, "0.75 eV": 82, "1 eV": 48, "1.25 eV": 33, "1.5 eV": 27, "2 eV": 21, "3 eV": 9.8, "5 eV": 7.2}, "plasmonic_quality_−ε1/ε2_at_633_nm": 0.26, "colour_CIELAB": {"L*": 81, "a*": -1, "b*": 3, "C*": 3}, "sunlight_absorbed_by_an_opaque_piece_percent": 36, "daylight_through_a_10_nm_film_percent": 23, "width_of_hyperbolic_range_eV": 0.0, "absorption_of_a_small_sphere_in_water_um2_per_um3": {"400 to 700 nm": 19, "700 to 1350 nm": 4.6}, "mean_interband_ε2_from_800_to_2500_nm": 57}, "ground_state": {"method": "r²SCAN", "program": "dft", "energy_above_hull_meV_per_atom": 52, "magnetic_order": "none"}, "notes_on_the_results": {"notes": ["The free electrons' plasma energy is 2.56 eV (2.6 along a, 2.8 along b and 2.3 along c). The plasmon is given for light polarised along b, where the crystal conducts best. That polarisation's ε₁ first rises through zero at 0.26 eV, but with an ε₂ of 204 that is too damped to count as a plasmon. The lowest zero that is sharp, or has little loss, is the plasmon at 21.57 eV.", "For light polarised along b, the ε₂ of the transitions between bands is already over 1 at 0.3 eV, the lowest energy that is looked at, so no onset is given. A clear window, in which it stays under 1 just above the plasmon, is looked for only where the plasmon lies under 5 eV.", "At 633 nm, depending on the polarisation, it reflects 57% along a, 59% along b and 63% along c, a contrast of 5 points by the unrounded values.", "The absorption of a small sphere of it in water has no strong, clear peak between 0.5 and 5 eV, but rises to 54 μm² per μm³ by 5 eV. The sphere's plasmon needs ε₁ near −3.5 and a small ε₂.", "From 5.55 eV to 7.83 eV, ε₁ is negative for one polarisation and positive for another, and that is the widest of several such stretches. But to count as hyperbolic it has to be larger in size than ε₂ in both, and no such range is 0.05 eV wide. Within that stretch it comes nearest at 6.70 eV, where ε is −1.4 + 5.4i along a, 1.6 + 6.0i along b and −0.18 + 5.9i along c."]}, "run_times": {"this_property": ["r²SCAN single point with independent-particle optics (18 atoms, 432 k-points, 237 bands, k·p interpolation between the k-points): 89 s on 16 vCPUs (AMD EPYC)."]}}